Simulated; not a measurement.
{"formula": "SrRu2As2", "space_group": "I4/mmm", "property": "relaxed structure and formation energy", "method": {"name": "r²SCAN", "program": "dft", "known_error": "On compounds other than oxides and halides in our tests, it missed measured formation enthalpies by 0.06 eV per atom and volumes by 1.6% on average. Its competing phases and elements may have used one too. Put on one zero, their energies agreed within 0.13 meV per atom in nine of ten, but about one magnetic run in fifty ended in another state."}, "notes": ["A learned potential took the relaxation's first steps, and DFT finished it. No distortion of lower symmetry was looked for, except any that an order of spins or orbitals brings, so the crystal may be unstable against one.", "The hull is built from a list of measured and predicted phases of these elements, in the same method. Most of those were relaxed by a learned potential and then loosely by DFT, which in a few left the potential's cell as it was.", "In our tests the cohesive energies of 22 transition metals missed by 0.4 eV per atom on average, and a compound carries its elements' errors in proportion.", "The states at the Fermi level are averaged over about 0.1 eV.", "The formation energy is relative to fcc Sr (ferromagnetic in r²SCAN, unlike the real metal; the moments lower that metal by about 8 meV per Sr atom), hcp Ru and black As (not its usual form).", "Our list of phases has no other structure of this formula, so none was compared."], "structure": {"cell": {"a": 4.165, "c": 11.463}, "sites": [["Sr", "2a", 0, 0, 0], ["Ru", "4d", 0, 0.5, 0.25], ["As", "4e", 0, 0, 0.3565]], "relaxed_in": "r²SCAN", "before_relaxation": {"source": "a calculated one from the Materials Project", "space_group": "I4/mmm", "cell": {"a": 4.175, "c": 11.401}, "sites": [["Sr", "2a", 0, 0, 0], ["Ru", "4d", 0, 0.5, 0.25], ["As", "4e", 0, 0, 0.3568]]}}, "values": {"formation_energy_eV_per_atom": -0.769, "energy_above_hull_meV_per_atom": 0, "cohesive_energy_eV_per_atom": 4.79, "band_gap_eV": 0.0, "states_at_fermi_level_per_eV_per_atom": 0.33, "unenhanced_sommerfeld_coefficient_mJ_per_K2_per_mol_of_atoms": 0.77, "density_g_per_cm3": 7.34, "volume_Å3_per_atom": 19.89, "magnetic_order": "none", "dimensions_of_bonding": 3, "is_polar": false, "nearest_neighbours_Å": {"Ru–As": 2.41, "Sr–As": 3.37}, "neighbours": {"Sr": "8 As at 3.37 Å [distorted SrAs₈ cube]", "Ru": "4 As at 2.41 Å and 4 Ru at 2.95 Å [RuAs₄ tetrahedron, angles 105 to 119°]", "As": "4 Ru at 2.41 Å and 4 Sr at 3.37 Å"}, "shortest_distances_of_other_pairs_Å": {"Sr–Ru": 3.54}, "lowest_mixture_of_other_formulas": [{"formula": "SrAs", "space_group": "P-62m", "share_of_atoms": 0.4, "formation_energy_eV_per_atom": -1.291, "structure_is_from": "the Materials Project"}, {"formula": "RuAs2", "space_group": "Pnnm", "share_of_atoms": 0.3, "formation_energy_eV_per_atom": -0.451, "structure_is_from": "the Materials Project"}, {"formula": "Ru", "share_of_atoms": 0.3}], "energy_above_that_mixture_meV_per_atom": -117}, "measured": ["Measurements find no magnetic order, down to 1.8 K (quoted by Guo et al., arXiv:1604.07958, 2016).", "The measured Debye temperature is 271 K, from the low-temperature heat capacity, on a polycrystal (Nath et al., arXiv:0901.4582, 2009).", "The measured heat capacity is about 24 J/(K·mol of atoms), at room temperature, by calorimetry (Nath et al., arXiv:0901.4582, 2009).", "The measured Sommerfeld coefficient is 4.1 mJ/K² per mole of formula units, below 8 K, from the heat capacity, on a polycrystal (Nath et al., arXiv:0901.4582, 2009).", "Measured: Sommerfeld coefficient 0.82 mJ/(K² mol of atoms) (below 8 K, from the heat capacity, on a polycrystal)."], "notes_on_the_results": {"notes": ["Through its 8 As, Sr shares faces with 4 Sr, edges with 4 Sr and 8 Ru, and corners with 16 Ru. Through its 4 As, Ru shares edges with 4 Sr and 4 Ru, and corners with 8 Sr and 4 Ru (Ru–As–Ru 119°).", "The relaxed crystal is itself among the listed phases, one from the Materials Project, and the Materials Project or the COD lists a sample in its space group.", "No lower state came from starting with parallel spins."]}, "run_times": {"relaxation_and_ground_state": ["r²SCAN single point, 5 runs (5 atoms): from 7 s (400 k-points, light settings) to 10 s (864 k-points) on 4 vCPUs (AMD EPYC), summing to 43 s.", "r²SCAN relaxation (5 atoms, 400 k-points, 6 steps): 13 s on 4 vCPUs (AMD EPYC).", "r²SCAN single point with band energies (5 atoms, 512 k-points, bands at 187 k-points): 18 s on 4 vCPUs (AMD EPYC).", "Together these used 4.9 vCPU-minutes."]}}